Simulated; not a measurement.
{"formula": "CuAs7PS7Cl", "space_group": "P2_1/c", "property": "electric field gradients and quadrupole couplings", "method": {"name": "r²SCAN+rVV10", "program": "dft", "known_error": "In our tests on 74 crystals, 83 quadrupole couplings of various elements lay typically 10% from the measured ones, and within 25% four times in five, though small ones can be far off."}, "notes": ["The gradients are for atoms at rest. Vzz is the tensor's principal value of largest size. A coupling is the size of eQVzz/h, for the isotope's tabulated quadrupole moment Q (Stone, IAEA, INDC(NDS)-0833, 2021). A site's number counts its element's sites in the structure's order.", "The remaining notes are on the crystal's structure and ground state.", "r²SCAN+rVV10 puts Cu's and Ag's filled d levels too high, so such a compound's gap is typically 0.6 to 1.1 eV too narrow, and can close."], "caution": "Some of these results are doubtful; see the notes after them.", "structure": {"cell": {"a": 9.546, "b": 13.282, "c": 13.577, "beta": 96.26}, "sites": [["Cu", "4e", 0.1247, 0.1687, 0.2125], ["As", "4e", 0.0367, 0.1398, 0.9417], ["As", "4e", 0.0992, 0.1078, 0.494], ["As", "4e", 0.1154, 0.6679, 0.9218], ["As", "4e", 0.1406, 0.7493, 0.1665], ["As", "4e", 0.3322, 0.5358, 0.3031], ["As", "4e", 0.4249, 0.0638, 0.6699], ["As", "4e", 0.4778, 0.1165, 0.8469], ["P", "4e", 0.3209, 0.0853, 0.2099], ["S", "4e", 0.0064, 0.6084, 0.1649], ["S", "4e", 0.0583, 0.6655, 0.4128], ["S", "4e", 0.214, 0.2479, 0.9807], ["S", "4e", 0.2747, 0.6905, 0.0535], ["S", "4e", 0.3121, 0.5403, 0.6153], ["S", "4e", 0.3799, 0.0246, 0.3502], ["S", "4e", 0.4961, 0.6574, 0.3261], ["Cl", "4e", 0.1509, 0.1582, 0.7357]], "relaxed_in": "r²SCAN+rVV10", "starting_structure": "a measured one from the Crystallography Open Database"}, "values": {"sites": {"Cu": {"Vzz_1e21_V_per_m2": -0.64, "asymmetry": 0.57, "Vzz_axis": "at 20° to its shortest bond (to P)", "isotope": "63Cu", "quadrupole_coupling_size_MHz": 3.38, "highest_NQR_line_MHz": 1.78}, "As1": {"Vzz_1e21_V_per_m2": -23.9, "asymmetry": 0.55, "isotope": "75As", "quadrupole_coupling_size_MHz": 180, "highest_NQR_line_MHz": 94.3}, "As2": {"Vzz_1e21_V_per_m2": -23.9, "asymmetry": 0.53, "isotope": "75As", "quadrupole_coupling_size_MHz": 180, "highest_NQR_line_MHz": 94.1}, "As3": {"Vzz_1e21_V_per_m2": -23.6, "asymmetry": 0.46, "isotope": "75As", "quadrupole_coupling_size_MHz": 178, "highest_NQR_line_MHz": 92.0}, "As4": {"Vzz_1e21_V_per_m2": -23.8, "asymmetry": 0.49, "isotope": "75As", "quadrupole_coupling_size_MHz": 179, "highest_NQR_line_MHz": 92.9}, "As5": {"Vzz_1e21_V_per_m2": 19.0, "asymmetry": 0.09, "isotope": "75As", "quadrupole_coupling_size_MHz": 143, "highest_NQR_line_MHz": 71.4}, "As6": {"Vzz_1e21_V_per_m2": 19.8, "asymmetry": 0.11, "isotope": "75As", "quadrupole_coupling_size_MHz": 149, "highest_NQR_line_MHz": 74.5}, "As7": {"Vzz_1e21_V_per_m2": 20.1, "asymmetry": 0.03, "isotope": "75As", "quadrupole_coupling_size_MHz": 151, "highest_NQR_line_MHz": 75.5}, "P": {"Vzz_1e21_V_per_m2": -10.8, "asymmetry": 0.02}, "S1": {"Vzz_1e21_V_per_m2": -16.0, "asymmetry": 0.65, "isotope": "33S", "quadrupole_coupling_size_MHz": 26.9, "highest_NQR_line_MHz": 14.3}, "S2": {"Vzz_1e21_V_per_m2": -16.2, "asymmetry": 0.66, "isotope": "33S", "quadrupole_coupling_size_MHz": 27.1, "highest_NQR_line_MHz": 14.5}, "S3": {"Vzz_1e21_V_per_m2": -20.6, "asymmetry": 0.6, "isotope": "33S", "quadrupole_coupling_size_MHz": 34.5, "highest_NQR_line_MHz": 18.3}, "S4": {"Vzz_1e21_V_per_m2": -18.8, "asymmetry": 0.61, "isotope": "33S", "quadrupole_coupling_size_MHz": 31.6, "highest_NQR_line_MHz": 16.7}, "S5": {"Vzz_1e21_V_per_m2": -17.5, "asymmetry": 0.85, "isotope": "33S", "quadrupole_coupling_size_MHz": 29.4, "highest_NQR_line_MHz": 16.4}, "S6": {"Vzz_1e21_V_per_m2": -18.0, "asymmetry": 0.8, "isotope": "33S", "quadrupole_coupling_size_MHz": 30.1, "highest_NQR_line_MHz": 16.6}, "S7": {"Vzz_1e21_V_per_m2": -18.5, "asymmetry": 0.81, "isotope": "33S", "quadrupole_coupling_size_MHz": 31.0, "highest_NQR_line_MHz": 17.1}, "Cl": {"Vzz_1e21_V_per_m2": 5.92, "asymmetry": 0.21, "isotope": "35Cl", "quadrupole_coupling_size_MHz": 11.7, "highest_NQR_line_MHz": 5.9}}}, "ground_state": {"method": "r²SCAN+rVV10", "program": "dft", "energy_above_hull_meV_per_atom": 0, "magnetic_order": "none"}, "notes_on_the_results": {"notes": ["By Löwdin's projections, Cu's d orbitals hold 9.76 electrons, and dxy + dx²−y² − (dxz + dyz)/2 − dz² is +0.07, with z along the axis of Vzz. These counts move charge from anions to cations, so they compare only between sites with like neighbours, and to about 0.03 electron. A positive imbalance makes Vzz more positive, but uneven p orbitals, which aren't counted, often outweigh it.", "Where the asymmetry is near 1, Vzz's sign and axis say little."]}, "run_times": {"this_property": ["r²SCAN+rVV10 single point with electric field gradients (68 atoms, 24 k-points): 1.8 min on 16 vCPUs (Intel Xeon).", "r²SCAN+rVV10 single point (68 atoms, 24 k-points): 3.3 min on 16 vCPUs (Intel Xeon).", "Together these used 81 vCPU-minutes."]}}